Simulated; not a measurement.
{"material": "amorphous HfSiO₄ on monolayer MoS₂", "family": "amorphous insulators on monolayer channels", "design": {"channel": "MoS2", "host": "Hf", "guest": "Si", "share": 0.5, "nitrogen": 0}, "what": "one periodic stack of amorphous HfSiO₄ and monolayer MoS₂, with two interfaces", "formula": "Hf20Mo12H8O84S24Si20", "method": "A stack is periodic, with one perfect trigonal prismatic sheet of 12 formula units between the two faces of a film of the insulator. The film was melted and quenched alone by the learned potential PET-MAD, with every mass set to 25 u, and four hydrogens on each face, which extra anions balance (two H₂O in an oxide). Restraints kept it within 21 Å, the anions apart, and each hydrogen on an anion near its face. That potential, with D3's dispersion, laid the sheet on the film and set the stack's height. Then r²SCAN+rVV10 relaxed its atoms for up to about eight steps at Γ, and r²SCAN at one other k-point lined up the sheet and the film's middle by the potentials at their atoms. The insulator's edges are medians over 6 cells of the glass alone, which PET-MAD quenched and r²SCAN relaxed. They are from PBE0 with 1/ε∞ of exact exchange, in one snapshot of PET-MAD's zero-point and 300 K vibrations. The sheet is cut from the 2H crystal, as r²SCAN+rVV10 relaxes that. Its edges are the free sheet's in HSE06, each moved as spin–orbit coupling moves r²SCAN's. The code is our DFT code, but for the crystal, the spin–orbit shifts and the glass's ε∞, which are VASP's.", "check_against_measurements": {"summary": "This method failed its check, against 20 barriers for holes by photoemission on MoS₂ and WS₂ of one or more layers. A change of insulator was 1.31 eV off (root mean square), where 0.5 was allowed and predicting no change gives 1.28. The values were 1.0 eV off, and the worst, one each of TiO₂ and ZnO, 2.5 eV. Three changes of channel on silica were 0.95 eV off, against 0.57. Six conduction edges by internal photoemission were from 0.4 eV too low to 1.4 eV too high. These figures are from before hydrogen was tethered to the anions in the melt. The channel's gap, which the barrier for electrons subtracts, is unchecked, as are the density, the permittivity and the bonds.", "properties": {}}, "caveats": ["The barriers rest on the dipoles of the film's faces, which the potential and the assumed amount of hydrogen set, and the standard errors leave that out. The potential feels no long-range field, and nothing keeps a film unpolarised. So a stack's barriers are for the film's middle, between faces whose own can differ by 2 eV. An insulator that is grown on a sheet may meet it quite differently, and its screening of the sheet's gap isn't included.", "A stack has a gap if r²SCAN gives it over 0.3 eV at its one k-point. The others are averaged in, and the mean is unsound if they are the majority.", "By our own rule, a cell is partly crystallised if its cations' strongest Bragg peak is over half a perfect crystal's. Glassy ones have 0.15 to 0.4 of it, and some lie between.", "The hybrid's gaps of these glasses can miss those of real films by about 2 eV either way. Silica's is 9.9 eV against a measured 8.9 (Afanas'ev and Stesmans, 2000).", "The quick quench leaves defects in some films, such as molecules of water, or silicon with under four anions."], "against_photoemission": "This very pair wasn't compared. In the check's SiO₂ on monolayer MoS₂, the insulator's conduction edge over the channel's valence edge is 1.41 eV above one group's measured value. In the check's SiO₂ on multilayer MoS₂, the insulator's conduction edge over the channel's valence edge is 0.97 eV above one group's measured value. In the check's Hf₀.₆₄Al₀.₃₆O₁.₈₂ on multilayer MoS₂, the barrier for holes is 0.34 eV below one group's measured value. In the check's HfO₂ on multilayer MoS₂, the barrier for holes is 0.19 eV above the median of 2 series of measurements (whose values span 0.2 eV). This design may miss by another amount.", "this_stack": {"electron_barrier_ev": 2.373, "hole_barrier_ev": 3.099, "r2scan_gap_at_one_k_point_ev": 2.13}, "mean_of_all_stacks": {"electron_barrier_ev": 2.387, "hole_barrier_ev": 3.086, "percent_with_a_gap": 100.0}, "partly_crystallised": false, "strongest_bragg_peak_of_the_cations": 0.229, "closest_pair_across_without_hydrogen": {"atoms": "S–O", "angstrom": 3.04}, "hydrogens_on_no_anion": 0, "oxygens_with_two_or_more_hydrogens": 0, "silicons_with_under_four_anions": 0, "quench_ps": 13.8, "structure_from_learned_potential": {"lattice_angstrom": [[11.0, 0.0, 0.0], [-5.5, 9.526, 0.0], [0.0, 0.0, 25.466]], "sites_fractional": [["Mo", 0.1674, 0.6714, 0.056], ["S", 0.8342, 0.339, 0.9939], ["S", 0.8322, 0.3371, 0.1157], ["Mo", 0.334, 0.0048, 0.0561], ["S", 0.0011, 0.6723, 0.9949], ["S", 0.9999, 0.6713, 0.1168], ["Mo", 0.1676, 0.1715, 0.0558], ["S", 0.8342, 0.8382, 0.9946], ["S", 0.8335, 0.8385, 0.1164], ["Mo", 0.3341, 0.5044, 0.0549], ["S", 0.0008, 0.1713, 0.9945], ["S", 0.9997, 0.1718, 0.1165], ["Mo", 0.4991, 0.8379, 0.0551], ["S", 0.1675, 0.5054, 0.9943], ["S", 0.1685, 0.5041, 0.1162], ["Mo", 0.4999, 0.3373, 0.0549], ["S", 0.1671, 0.0038, 0.9955], ["S", 0.1671, 0.005, 0.1171], ["Mo", 0.6668, 0.6712, 0.0553], ["S", 0.3333, 0.3374, 0.9941], ["S", 0.3351, 0.3394, 0.1159], ["Mo", 0.8331, 0.0047, 0.0553], ["S", 0.5003, 0.6714, 0.9941], ["S", 0.4999, 0.6716, 0.1162], ["Mo", 0.6655, 0.1719, 0.0542], ["S", 0.3321, 0.8379, 0.995], ["S", 0.3341, 0.8383, 0.1172], ["Mo", 0.8333, 0.5046, 0.0553], ["S", 0.4982, 0.1702, 0.9939], ["S", 0.5013, 0.1727, 0.1163], ["Mo", 0.0004, 0.8382, 0.0559], ["S", 0.6669, 0.5047, 0.9941], ["S", 0.6663, 0.5042, 0.1162], ["Mo", 0.0005, 0.3383, 0.0552], ["S", 0.6662, 0.0043, 0.9938], ["S", 0.6654, 0.0071, 0.115], ["O", 0.4253, 0.0765, 0.4009], ["O", 0.7586, 0.7405, 0.599], ["O", 0.3187, 0.9506, 0.8088], ["O", 0.4255, 0.7678, 0.5416], ["Si", 0.0497, 0.136, 0.5883], ["O", 0.645, 0.316, 0.7138], ["O", 0.4079, 0.6355, 0.7363], ["O", 0.0146, 0.4989, 0.4762], ["Hf", 0.4607, 0.0748, 0.3152], ["Hf", 0.3462, 0.0951, 0.6334], ["Si", 0.0187, 0.3351, 0.6616], ["O", 0.443, 0.0265, 0.6843], ["Hf", 0.477, 0.8421, 0.6968], ["Si", 0.0578, 0.4814, 0.2808], ["O", 0.2514, 0.9154, 0.467], ["O", 0.6147, 0.7097, 0.5174], ["O", 0.3017, 0.4926, 0.4636], ["O", 0.6878, 0.5851, 0.346], ["O", 0.021, 0.1489, 0.5258], ["O", 0.8652, 0.3283, 0.663], ["O", 0.2087, 0.1426, 0.4636], ["O", 0.0152, 0.8422, 0.5659], ["O", 0.6339, 0.7893, 0.682], ["O", 0.4008, 0.2693, 0.6696], ["O", 0.7474, 0.5916, 0.4495], ["Si", 0.6263, 0.5639, 0.4062], ["Si", 0.1541, 0.7612, 0.6595], ["O", 0.2524, 0.6844, 0.8137], ["O", 0.1477, 0.5052, 0.3867], ["O", 0.2695, 0.7159, 0.4454], ["O", 0.9823, 0.6604, 0.666], ["Si", 0.3478, 0.8994, 0.4214], ["Si", 0.5315, 0.3742, 0.7052], ["O", 0.1105, 0.6458, 0.2975], ["O", 0.9449, 0.0183, 0.6278], ["O", 0.3646, 0.0626, 0.5531], ["Hf", 0.657, 0.1524, 0.6669], ["O", 0.5719, 0.6795, 0.4111], ["Hf", 0.6673, 0.9384, 0.375], ["O", 0.5888, 0.2944, 0.5046], ["Si", 0.1124, 0.5959, 0.4284], ["Si", 0.534, 0.159, 0.541], ["O", 0.6594, 0.7975, 0.3088], ["O", 0.6393, 0.5289, 0.6796], ["Hf", 0.6156, 0.81, 0.5928], ["Si", 0.9865, 0.9476, 0.3394], ["Hf", 0.7802, 0.4249, 0.477], ["O", 0.2253, 0.2182, 0.2313], ["Hf", 0.0555, 0.3588, 0.5188], ["O", 0.9334, 0.9728, 0.2823], ["O", 0.2176, 0.1228, 0.8767], ["O", 0.4087, 0.6927, 0.6316], ["O", 0.0234, 0.2222, 0.701], ["O", 0.9917, 0.8464, 0.8185], ["Hf", 0.8179, 0.7227, 0.522], ["O", 0.9656, 0.8945, 0.477], ["O", 0.5082, 0.881, 0.7812], ["O", 0.2123, 0.7473, 0.6028], ["Hf", 0.4548, 0.6986, 0.47], ["O", 0.7296, 0.794, 0.7887], ["O", 0.01, 0.469, 0.2193], ["O", 0.7021, 0.0634, 0.7259], ["Si", 0.1081, 0.7455, 0.3428], ["O", 0.7992, 0.6114, 0.765], ["O", 0.9216, 0.8536, 0.7183], ["O", 0.0634, 0.2838, 0.4427], ["O", 0.6477, 0.242, 0.3162], ["O", 0.923, 0.3865, 0.3167], ["O", 0.9442, 0.1156, 0.7939], ["Si", 0.3011, 0.6733, 0.5841], ["O", 0.8593, 0.9198, 0.3805], ["Si", 0.6351, 0.6336, 0.2955], ["O", 0.1972, 0.5233, 0.559], ["O", 0.7816, 0.0313, 0.455], ["O", 0.5735, 0.2038, 0.6031], ["O", 0.498, 0.8864, 0.4273], ["O", 0.5954, 0.9648, 0.6324], ["O", 0.2488, 0.7499, 0.7063], ["O", 0.1948, 0.131, 0.5879], ["Si", 0.2021, 0.4089, 0.4135], ["O", 0.2688, 0.3514, 0.372], ["Hf", 0.1822, 0.0119, 0.8151], ["O", 0.0265, 0.828, 0.3271], ["O", 0.9851, 0.4905, 0.7577], ["O", 0.7355, 0.9458, 0.2175], ["Si", 0.7435, 0.0824, 0.51], ["O", 0.4763, 0.4244, 0.7554], ["Hf", 0.7353, 0.9902, 0.7907], ["O", 0.1649, 0.9159, 0.6579], ["Si", 0.7787, 0.8662, 0.2597], ["O", 0.7501, 0.7066, 0.247], ["O", 0.5079, 0.4017, 0.4152], ["O", 0.5413, 0.9511, 0.3247], ["Hf", 0.1957, 0.563, 0.7506], ["O", 0.3677, 0.2136, 0.3226], ["O", 0.586, 0.0604, 0.5139], ["O", 0.7516, 0.9844, 0.5545], ["Hf", 0.9374, 0.8397, 0.6402], ["O", 0.1095, 0.0768, 0.3721], ["O", 0.7073, 0.0542, 0.8592], ["Hf", 0.5888, 0.6364, 0.734], ["O", 0.8409, 0.2575, 0.5178], ["Si", 0.8728, 0.78, 0.7746], ["O", 0.3766, 0.023, 0.2454], ["O", 0.0426, 0.2809, 0.6033], ["O", 0.4348, 0.8633, 0.882], ["O", 0.1752, 0.1292, 0.7576], ["O", 0.7832, 0.3493, 0.4063], ["O", 0.4831, 0.5182, 0.2767], ["Hf", 0.3476, 0.2133, 0.4007], ["O", 0.1737, 0.4319, 0.2824], ["Hf", 0.2982, 0.3488, 0.2902], ["O", 0.1947, 0.3701, 0.7757], ["Si", 0.3766, 0.8437, 0.8225], ["O", 0.2699, 0.8556, 0.361], ["O", 0.8386, 0.5617, 0.5359], ["Hf", 0.9877, 0.0639, 0.4405], ["O", 0.1413, 0.4884, 0.6742], ["Hf", 0.8489, 0.4978, 0.7143], ["Hf", 0.1677, 0.9866, 0.5158], ["Si", 0.7867, 0.2797, 0.3502], ["O", 0.7969, 0.1379, 0.3603], ["Si", 0.0792, 0.2014, 0.7568], ["O", 0.0313, 0.6599, 0.3965], ["H", 0.1518, 0.2061, 0.2078], ["H", 0.6473, 0.9423, 0.2238], ["H", 0.323, 0.0611, 0.2298], ["H", 0.9437, 0.5, 0.2129], ["H", 0.7817, 0.1148, 0.8826], ["H", 0.2914, 0.3847, 0.7738], ["H", 0.5306, 0.9398, 0.8864], ["H", 0.2316, 0.1242, 0.9138]]}, "structure_after_r2scan": {"lattice_angstrom": [[11.0, 0.0, 0.0], [-5.5, 9.526, 0.0], [0.0, 0.0, 25.466]], "sites_fractional": [["Mo", 0.1742, 0.7101, 0.0551], ["S", 0.8413, 0.377, 0.9934], ["S", 0.8398, 0.3767, 0.1156], ["Mo", 0.3416, 0.0435, 0.0558], ["S", 0.0078, 0.7102, 0.9935], ["S", 0.007, 0.7092, 0.1164], ["Mo", 0.1742, 0.2108, 0.0557], ["S", 0.841, 0.877, 0.9936], ["S", 0.8415, 0.8763, 0.1161], ["Mo", 0.3412, 0.5439, 0.0546], ["S", 0.0078, 0.2102, 0.994], ["S", 0.0071, 0.2105, 0.1169], ["Mo", 0.5069, 0.8766, 0.0548], ["S", 0.1742, 0.5437, 0.9935], ["S", 0.1755, 0.5439, 0.1161], ["Mo", 0.5073, 0.3767, 0.0549], ["S", 0.1748, 0.0438, 0.9951], ["S", 0.1737, 0.0425, 0.1167], ["Mo", 0.6742, 0.7102, 0.0549], ["S", 0.3402, 0.3762, 0.9937], ["S", 0.3417, 0.3783, 0.1164], ["Mo", 0.841, 0.0434, 0.0552], ["S", 0.5078, 0.7105, 0.9934], ["S", 0.5075, 0.7102, 0.1163], ["Mo", 0.6736, 0.2104, 0.0545], ["S", 0.3401, 0.8773, 0.9941], ["S", 0.3408, 0.8759, 0.1168], ["Mo", 0.8406, 0.5437, 0.0546], ["S", 0.5064, 0.2095, 0.9936], ["S", 0.5083, 0.211, 0.1166], ["Mo", 0.0071, 0.8759, 0.055], ["S", 0.6736, 0.5435, 0.9935], ["S", 0.6741, 0.5434, 0.1162], ["Mo", 0.008, 0.3772, 0.0551], ["S", 0.6742, 0.0433, 0.9936], ["S", 0.6733, 0.0444, 0.1157], ["O", 0.4237, 0.0662, 0.4019], ["O", 0.7563, 0.7306, 0.599], ["O", 0.3186, 0.9391, 0.81], ["O", 0.4221, 0.7567, 0.5417], ["Si", 0.0481, 0.1255, 0.5885], ["O", 0.6442, 0.306, 0.7141], ["O", 0.4068, 0.6245, 0.7358], ["O", 0.0129, 0.4885, 0.4765], ["Hf", 0.4577, 0.0648, 0.3157], ["Hf", 0.3447, 0.0846, 0.6337], ["Si", 0.0189, 0.3265, 0.6614], ["O", 0.442, 0.0158, 0.6844], ["Hf", 0.4751, 0.8327, 0.6969], ["Si", 0.0574, 0.4703, 0.2818], ["O", 0.2499, 0.9038, 0.468], ["O", 0.6127, 0.7012, 0.5172], ["O", 0.2921, 0.4794, 0.4651], ["O", 0.6875, 0.5778, 0.3459], ["O", 0.0206, 0.1379, 0.5259], ["O", 0.8652, 0.3188, 0.6626], ["O", 0.2051, 0.1295, 0.4633], ["O", 0.0127, 0.8309, 0.5663], ["O", 0.6329, 0.7799, 0.6822], ["O", 0.4018, 0.2589, 0.6696], ["O", 0.7461, 0.5824, 0.4493], ["Si", 0.6247, 0.5539, 0.406], ["Si", 0.1525, 0.7518, 0.6605], ["O", 0.2531, 0.6731, 0.8137], ["O", 0.1424, 0.4923, 0.3867], ["O", 0.2667, 0.7048, 0.4443], ["O", 0.9813, 0.6495, 0.6669], ["Si", 0.3457, 0.8893, 0.4217], ["Si", 0.5314, 0.3648, 0.7054], ["O", 0.1094, 0.635, 0.2981], ["O", 0.9443, 0.0079, 0.6283], ["O", 0.3634, 0.0534, 0.5531], ["Hf", 0.6571, 0.143, 0.6672], ["O", 0.5656, 0.6655, 0.4114], ["Hf", 0.6628, 0.9269, 0.3752], ["O", 0.5884, 0.2835, 0.5046], ["Si", 0.1088, 0.5846, 0.4282], ["Si", 0.533, 0.1484, 0.5414], ["O", 0.6534, 0.7867, 0.3087], ["O", 0.6387, 0.5194, 0.6796], ["Hf", 0.6142, 0.8009, 0.5929], ["Si", 0.9818, 0.9363, 0.3386], ["Hf", 0.7797, 0.4151, 0.4771], ["O", 0.2216, 0.2079, 0.232], ["Hf", 0.0564, 0.3487, 0.5184], ["O", 0.9274, 0.9624, 0.282], ["O", 0.2159, 0.1175, 0.8732], ["O", 0.4073, 0.6833, 0.6319], ["O", 0.0227, 0.213, 0.7008], ["O", 0.9934, 0.8376, 0.8183], ["Hf", 0.8153, 0.712, 0.5221], ["O", 0.9633, 0.8832, 0.4771], ["O", 0.5073, 0.8699, 0.7807], ["O", 0.2122, 0.7399, 0.6038], ["Hf", 0.4503, 0.6871, 0.4703], ["O", 0.729, 0.7842, 0.7895], ["O", 0.0116, 0.4534, 0.2201], ["O", 0.7025, 0.0546, 0.726], ["Si", 0.1053, 0.7357, 0.3426], ["O", 0.8007, 0.6009, 0.7657], ["O", 0.9171, 0.8407, 0.7185], ["O", 0.058, 0.2699, 0.4423], ["O", 0.6454, 0.2302, 0.3169], ["O", 0.9208, 0.3753, 0.3169], ["O", 0.9438, 0.1041, 0.7932], ["Si", 0.2987, 0.6634, 0.5847], ["O", 0.8547, 0.9063, 0.3803], ["Si", 0.6324, 0.6241, 0.2953], ["O", 0.1933, 0.5136, 0.56], ["O", 0.7797, 0.0206, 0.4554], ["O", 0.5736, 0.1937, 0.6033], ["O", 0.4956, 0.8762, 0.4284], ["O", 0.5961, 0.9565, 0.6326], ["O", 0.247, 0.7398, 0.7072], ["O", 0.1934, 0.1202, 0.5882], ["Si", 0.1966, 0.3961, 0.4137], ["O", 0.2668, 0.3404, 0.3731], ["Hf", 0.1831, 0.0021, 0.8135], ["O", 0.0234, 0.8175, 0.3262], ["O", 0.9842, 0.4765, 0.7574], ["O", 0.7306, 0.9394, 0.218], ["Si", 0.7428, 0.0723, 0.5104], ["O", 0.4766, 0.4147, 0.7557], ["Hf", 0.735, 0.9812, 0.7908], ["O", 0.1631, 0.9061, 0.6588], ["Si", 0.7723, 0.8571, 0.2594], ["O", 0.7456, 0.6984, 0.2464], ["O", 0.5075, 0.3914, 0.4152], ["O", 0.5369, 0.9403, 0.3258], ["Hf", 0.1956, 0.5516, 0.751], ["O", 0.3652, 0.2024, 0.3238], ["O", 0.5846, 0.0485, 0.515], ["O", 0.753, 0.9753, 0.555], ["Hf", 0.9346, 0.8283, 0.6403], ["O", 0.1052, 0.0662, 0.3712], ["O", 0.7059, 0.052, 0.8572], ["Hf", 0.5886, 0.6273, 0.7341], ["O", 0.8409, 0.2472, 0.5179], ["Si", 0.8714, 0.7693, 0.7753], ["O", 0.3774, 0.0188, 0.2452], ["O", 0.0416, 0.2708, 0.6032], ["O", 0.4388, 0.8503, 0.8818], ["O", 0.1738, 0.1164, 0.7551], ["O", 0.7819, 0.3385, 0.4066], ["O", 0.4806, 0.5062, 0.2774], ["Hf", 0.346, 0.2031, 0.4015], ["O", 0.1756, 0.4239, 0.2849], ["Hf", 0.2965, 0.3374, 0.291], ["O", 0.1937, 0.3576, 0.7757], ["Si", 0.3773, 0.8323, 0.8228], ["O", 0.2668, 0.8475, 0.3611], ["O", 0.8366, 0.5515, 0.5362], ["Hf", 0.9837, 0.051, 0.4401], ["O", 0.1423, 0.4795, 0.6741], ["Hf", 0.8484, 0.4864, 0.715], ["Hf", 0.1652, 0.9757, 0.5161], ["Si", 0.7851, 0.2683, 0.3506], ["O", 0.7944, 0.1261, 0.3608], ["Si", 0.0787, 0.1899, 0.7561], ["O", 0.0286, 0.6501, 0.3965], ["H", 0.1438, 0.1882, 0.2094], ["H", 0.6392, 0.9306, 0.2209], ["H", 0.3218, 0.0539, 0.2289], ["H", 0.9269, 0.4554, 0.2128], ["H", 0.7765, 0.1195, 0.8803], ["H", 0.2908, 0.3729, 0.7744], ["H", 0.5332, 0.9304, 0.8858], ["H", 0.2176, 0.1184, 0.911]]}, "definitions": "The barrier for holes is the channel's valence edge less the insulator's, and that for electrons is the insulator's conduction edge less the channel's. By our own rule, the glass's valence edge passes over one filled level for every 20 anions, which in oxides usually puts it 0.2 to 0.7 eV under the highest, and with nitrogen can put it further. Its conduction edge passes over up to as many empty levels that are spread over fewer than ten atoms.", "run_times": ["r²SCAN and HSE06 on the channel in our DFT code, 2 runs (3 to 12 atoms): 8 to 30 s each on 16 vCPUs (AMD EPYC, Intel Xeon).", "melt, quench and vibrations of the glass with PET-MAD, 6 runs (108 atoms): 848 to 2,033 s each on 4 vCPUs (AMD EPYC, Intel Xeon).", "r²SCAN relaxation of the glass in our DFT code, 6 runs (108 atoms): 125 to 521 s each on 16 vCPUs (AMD EPYC, Intel Xeon).", "levels of the glass in our DFT code, once with HSE06 and twice with dielectric-dependent PBE0, 6 runs (108 atoms): 339 to 556 s each on 16 vCPUs (AMD EPYC).", "melt and quench of the film with PET-MAD, 16 runs (132 atoms): 2,265 to 6,632 s each on 4 vCPUs (AMD EPYC).", "relaxation of the sheet on the film with PET-MAD and D3, 16 runs (168 atoms): 445 to 713 s each on 4 vCPUs (AMD EPYC).", "r²SCAN+rVV10 relaxation of the stack in our DFT code, 16 runs (168 atoms): 83 to 135 s each on 16 vCPUs (AMD EPYC, Intel Xeon)."]}